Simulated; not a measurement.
{"formula": "C4O4N4Cl2", "space_group": "P2_1/c", "property": "relaxed structure and formation energy", "method": {"name": "r²SCAN+rVV10", "program": "dft", "known_error": "On crystals of molecules or chains in our tests, it missed measured formation enthalpies by 0.07 eV per atom and volumes by 3% on average. Its competing phases and elements may have used any of our builds. Put on one zero, their energies agreed within 0.13 meV per atom in nine of ten, but about one magnetic run in fifty ended in another state."}, "notes": ["A learned potential took the relaxation's first steps, and DFT finished it. No distortion of lower symmetry was looked for, except any that an order of spins or orbitals brings, so the crystal may be unstable against one.", "The hull is built from a list of measured and predicted phases of these elements, in the same method. Most of those were relaxed by a learned potential and then loosely by DFT, which in a few left the potential's cell as it was.", "The cohesive energy is relative to free atoms, and not to free molecules.", "A label such as C1 counts that element's sites, in the structure's order.", "The formation energy is relative to graphite, O₂ molecules, N₂ molecules and Cl₂ molecules.", "Our list of phases has no other structure of this formula, so none was compared.", "In a crystal of molecules, the gap in r²SCAN+rVV10 was typically 35 to 45% narrower than by G₀W₀ in our tests."], "structure": {"cell": {"a": 9.044, "b": 5.974, "c": 15.617, "beta": 114.92}, "sites": [["C", "4e", 0.1985, 0.185, 0.222], ["C", "4e", 0.2019, 0.1057, 0.1374], ["C", "4e", 0.2701, 0.0746, 0.3103], ["C", "4e", 0.2768, 0.6006, 0.6332], ["O", "4e", 0.0774, 0.0808, 0.6007], ["O", "4e", 0.0867, 0.5229, 0.2464], ["O", "4e", 0.4116, 0.7486, 0.8766], ["O", "4e", 0.4116, 0.6015, 0.2264], ["N", "4e", 0.1213, 0.1196, 0.7027], ["N", "4e", 0.1306, 0.245, 0.0669], ["N", "4e", 0.3398, 0.6194, 0.8131], ["N", "4e", 0.3398, 0.7212, 0.7101], ["Cl", "4e", 0.2721, 0.1816, 0.411], ["Cl", "4e", 0.2954, 0.6866, 0.5351]], "relaxed_in": "r²SCAN+rVV10", "before_relaxation": {"source": "a measured one from the Crystallography Open Database", "space_group": "P2_1/c", "cell": {"a": 9.121, "b": 5.995, "c": 15.656, "beta": 114.05}, "sites": [["C", "4e", 0.2001, 0.1865, 0.2242], ["C", "4e", 0.203, 0.1079, 0.1401], ["C", "4e", 0.272, 0.0771, 0.3118], ["C", "4e", 0.2789, 0.5974, 0.636], ["O", "4e", 0.076, 0.0814, 0.6049], ["O", "4e", 0.085, 0.5211, 0.249], ["O", "4e", 0.4122, 0.7448, 0.8771], ["O", "4e", 0.4137, 0.6062, 0.2279], ["N", "4e", 0.1218, 0.1213, 0.7052], ["N", "4e", 0.1307, 0.243, 0.0695], ["N", "4e", 0.3408, 0.616, 0.8136], ["N", "4e", 0.3418, 0.7151, 0.7124], ["Cl", "4e", 0.2746, 0.1814, 0.4124], ["Cl", "4e", 0.2962, 0.6861, 0.5381]]}}, "values": {"formation_energy_eV_per_atom": 0.111, "energy_above_hull_meV_per_atom": 775, "cohesive_energy_eV_per_atom": 4.46, "band_gap_eV": 2.28, "gap_is_direct": false, "least_direct_gap_eV": 2.32, "density_g_per_cm3": 2.07, "volume_Å3_per_atom": 13.66, "magnetic_order": "none", "dimensions_of_bonding": 0, "is_polar": false, "nearest_neighbours_Å": {"O–N": 1.21, "C–N": 1.31, "C–Cl": 1.69}, "neighbours": {"C1 and C2": "1 N at 1.31 to 1.33 Å and 2 C at 1.41 to 1.42 Å", "C3 and C4": "1 N at 1.31 Å, 1 C at 1.42 Å (N–C–C 117 to 118°) and 1 Cl at 1.69 Å", "O1": "2 N at 1.34 and 1.49 Å (109° apart)", "O2, O3 and O4": "1 N at 1.21 Å", "N1": "2 O at 1.21 and 1.49 Å and 1 C at 1.33 Å", "N2": "1 C at 1.31 Å and 1 O at 1.34 Å (C–N–O 107°)", "N3 and N4": "1 O at 1.21 Å, 1 C at 1.31 Å (O–N–C 131 to 133°) and 1 N at 1.72 Å", "Cl1 and Cl2": "1 C at 1.69 Å"}, "lowest_mixture_of_other_formulas": [{"formula": "CO2", "space_group": "Pa-3", "share_of_atoms": 0.429, "formation_energy_eV_per_atom": -1.384, "structure_is_from": "the Materials Project"}, {"formula": "N2", "space_group": "P4_2/mnm", "share_of_atoms": 0.286, "formation_energy_eV_per_atom": -0.047, "structure_is_from": "the Materials Project"}, {"formula": "C2Cl6", "space_group": "Pnma", "share_of_atoms": 0.191, "formation_energy_eV_per_atom": -0.301, "structure_is_from": "the Materials Project"}, {"formula": "C", "share_of_atoms": 0.095}], "energy_above_that_mixture_meV_per_atom": 775}, "measured": ["Measured at 150 K: a = 9.121 Å, b = 5.995 Å, c = 15.656 Å and β = 114.05° (Zhang et al., New Journal of Chemistry, 2022; COD 7061650). The relaxed volume is 2.1% smaller. In the measured cell, the relaxed fractional coordinates put every atom within 0.08 Å of its measured place.", "Measured: volume 13.96 Å³/atom (150 K, diffraction)."], "notes_on_the_results": {"notes": ["The strongest bonds, judged by their lengths, form separate C₄O₄N₄Cl₂ groups, and the shortest contact between those is O–N at 2.81 Å.", "The relaxed crystal is itself among the listed phases, and the Materials Project or the COD lists a sample in its space group.", "No moments survive from a start with parallel spins.", "The band gap is indirect, from a point near k = (0.5, 0.2, −0.04) to Γ. The least direct gap lies at Γ. Here k is in the reciprocal axes of the conventional cell."]}, "run_times": {"relaxation_and_ground_state": ["The learned potential PET-MAD, first guess at the structure, which DFT may not use (56 atoms): 15 s on 4 vCPUs (Intel Xeon).", "r²SCAN+rVV10 single point (56 atoms, 12 k-points, spin-polarised): 15 s on 16 vCPUs (Intel Xeon).", "r²SCAN+rVV10 relaxation, 2 runs (56 atoms): 20 s (48 k-points, 2 steps) and 98 s (12 k-points, 12 steps) on 16 vCPUs (Intel Xeon).", "r²SCAN+rVV10 single point with band energies, 3 runs (56 atoms, 18 k-points): from 19 s (bands at 48 k-points) to 25 s (bands at 22 k-points) on 16 vCPUs, summing to 65 s.", "Together these used 54 vCPU-minutes."]}}